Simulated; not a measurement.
{"film": "amorphous InGaZnO₄ (cooled at 3 K/ps)", "defect": "one H in an oxygen vacancy", "series": "Single H atoms in oxygen vacancies in amorphous InGaZnO₄ (cooled at 3 K/ps), from site to site", "method": "Plane-wave PAW DFT in our DFT code, at the one k-point (¼, ¼, ¼) and at the film's own fixed lattice. r²SCAN found the structures, with the middle of a smooth cutoff at 330 eV in the searches and then at 540 eV. HSE06, DD-PBE0 and HISS are single points at those structures, at 510 eV. DD-PBE0 has 1/ε∞ = 0.275 of exact exchange, by the film's calculated ε∞, and HISS is a double range-separated hybrid. An even number of electrons was relaxed without spin, and then tested for a lower magnetic state in r²SCAN, but in the hybrids only at saddles with a narrow gap. \"HSE06, relaxed\" is no single point, but has each structure converged again in HSE06. At each charge DFT relaxed starting structures about the site, and for a full shell that stayed there a learned potential proposed more. The lowest form at the site was taken, which needn't be the lowest in the cell. Where hops were searched, it then settled, step by step, into any lower minimum that it reaches with its electrons kept, either over less than 0.2 eV or, if that minimum is no hop away, by a way no higher than its lowest hop. Values are for the settled form unless they say otherwise. Only forms with the H on metal were searched, and a hydroxyl beside trapped electrons may lie lower. Further electrons count as the defect's if a metal within 4.2 Å of the H has a good share of them, so their trap may be a new bond beside it. Some starts at −1 moved metals or an O by 1 to 3 Å to make room for one, and how fast such a form arises is unknown. The learned potential followed up only the first round of those starts, and only where that gave a new or lower form. A formation energy has the Fermi level at the conduction edge, counts O from ½O₂ and H from ½H₂ at rest, and has Kumagai and Oba's correction for a charge's images. A level (q/q′) is the Fermi level at which those charges tie. Levels are counted from the same method's conduction edge in the perfect cell, with its atoms at rest, so a negative one is in the gap and a positive one in the band. That edge is at Γ, from a 2×2×2 mesh. Electrons that spread over more than a quarter of the atoms are the band's, and give no value. Atoms' shares and charges, lengths and harmonic wavenumbers are r²SCAN's. A free energy adds the ideal gas and three modes for each atom that comes or goes, and no other change in the film's vibrations or edges. To see whether the glass itself had relaxed, each full shell's form was undone, with any missing O put back in the best of up to 25 holes. A form one hop away wasn't, and may include such a gain. It's the end of one of the lowest few hops, and others may end lower. In, Ga and Zn count as bonded to O within 2.65, 2.35 and 2.5 Å, and to H within 2.45, 2.2 and 2.25. A bond to O is broken or made if it passes that by 0.15 Å on both sides. Coordinates are in Å from the O, the vacant site, the H or the middle of two H.", "film's_making": "The film is modelled by 8 cubic, periodic and stoichiometric cells of 168 atoms, with no surface and no hydrogen of their own. A learned potential cooled each from a melt, at 3 K/ps from 1,900 to 700 K, at no pressure. r²SCAN relaxed the cells to zero pressure, though a cube keeps a shear stress of about 1 GPa, and aged them: it put a vacancy (neutral, and +2) or a proton at each O, or a hydride beside each metal atom, relaxed, undid that and relaxed again, and kept any form that was over 0.04 eV lower with no O–O or metal–metal bond. A wider search can still find lower ones. A sputtered or ALD film isn't made so, and its structure may differ.", "known_errors": "At 34 sites r²SCAN's search was repeated with twice the effort and another seed. Of their 60 forms, 49 kept their energy within 0.05 eV. Seven came out lower, by up to 0.4 eV (about 30% of r²SCAN's gap), and four higher, by up to 0.75. Forms in five compositions were relaxed again in cells eight times as large, in r²SCAN at the lower cutoff and with no new search. Some bare vacancies then gave their electrons to the band, and fell by 0.4 to 1.5 eV (30% of r²SCAN's gap or more), so the small cell can hold forms that a film wouldn't. They were all three neutral ones whose filled level lay within 0.3 eV of the conduction edge, three of 13 from there to 0.7, and seven of nine at +1 within 0.6, but none of 13 deeper forms. With electrons kept at the defect, 39 levels moved by 0.05 eV (root mean square; 4% of that gap), and 81 formation energies by 0.06, but 20 others, in which more than five atoms move over 0.5 Å, by 0.18 (15%). At the same structures, 16 r²SCAN levels differed in VASP by 0.04 eV, and 40 formation energies by 0.07 (root mean squares; 3 and 5% of the gap). From each method's conduction edge, 29 levels lay on average 0.57 eV higher in r²SCAN than in the RPA with G₀W₀'s edge, and 0.40 higher in HSE06 (19 and 14% of G₀W₀'s gap). DD-PBE0's and HISS's differed from the RPA's by 2 and 5% of it (root mean squares), though their gaps are 17% wider. Those tests were made before starts that rearrange the film were added at −1. With about twice the starts, that form's energy then stayed within 0.05 eV at 11 of 16 sites, fell at two, by up to 0.7 eV (about half of r²SCAN's gap), and rose at three, by up to 0.5. In cells eight times as large, 20 forms with two electrons trapped beside one H were relaxed again too. Five of the nine whose filled level lay over r²SCAN's conduction edge or within 0.3 eV of it gave them to the band, but none of 11 deeper ones. With their electrons kept, their levels moved by 0.05 eV (root mean square; 3% of r²SCAN's gap). ", "lab_check": "We found no measured thermodynamic level or formation energy of this defect in an amorphous film, so those and their trends with composition are unchecked. In crystalline ZnO, r²SCAN makes H on an O site a shallow donor, as is observed. Five of hydrogen's harmonic wavenumbers in crystalline ZnO and In₂O₃ were 5.3% from measured ones in r²SCAN (root mean square, with the stretches' anharmonicity taken out), which just misses our bar of 5%. This defect's two were 8% low and 5% high. HSE06's gap of amorphous InGaZnO₄ is 21% under measured ones, and DD-PBE0's and HISS's are 8 to 9% over.", "cell": {"atoms": "In24 Ga24 Zn24 O96", "side_Å": 12.86, "film's_density_g/cm³": 5.88}, "site": "cell 1, site 140 (GaZn2), an O that was chosen at random, apart from its cell's others", "that_O_in_the_perfect_film": {"its_metals_(and_how_many_O_each_has)": "Ga at 1.80 Å (4 O), Zn at 1.94 Å (4 O), Zn at 1.95 Å (4 O)", "Bader_charge_e": -1.29, "electron's_potential_energy_over_the_mean_at_O_eV": 0.39, "atoms_within_3.5_Å_xyz": "O 0.00 0.00 0.00; Ga 0.14 0.34 1.76; Zn -1.15 1.49 -0.48; Zn -0.77 -1.78 -0.17; O 0.04 1.46 -2.22; O -1.34 -1.48 -1.99; Ga 1.87 0.99 -1.88; O -1.63 0.91 2.16; O 1.05 1.93 2.01; O -2.11 -1.60 1.46; O 0.55 -1.19 2.74; Ga -0.92 0.04 -2.97; O 2.50 -0.77 -1.81; O 2.84 -0.79 1.23; O -3.02 0.97 -0.44; O 2.72 1.79 -0.49; Ga -3.11 -0.04 1.15; O 0.43 -3.29 0.33"}, "cell's_gap_eV": {"r²SCAN": 1.43, "HSE06": 2.54, "DD-PBE0": 3.48, "HISS": 3.46, "HSE06, relaxed": 2.58}, "calculated_static_permittivity_in_the_correction": 12.8, "charges": [{"charge": "+1", "starting_structures": "28", "hydrogen_is": "H on metal", "hydrogen": [{"nearest_O_Å": 2.519, "its_metals": "Ga at 1.56 Å (3 O), Zn at 2.23 Å (4 O)", "Bader_charge_e": -0.41}], "from_the_chosen_site_Å": 0.31, "film's_change": {"furthest_move": "Ga by 0.84 Å", "move_over_0.5_Å": "1 Ga, 1 Zn and 1 O", "bonds_broken": "1 In–O and 2 Ga–O", "bonds_made": "1 Ga–O and 2 Zn–O"}, "atoms_within_3.5_Å_xyz": "H 0.00 0.00 0.00; Ga 0.82 0.29 1.30; Zn -1.19 1.88 -0.16; Zn -1.12 -2.04 -0.15; O 0.06 1.67 -1.89; O -1.25 -1.23 -1.87; O -1.62 1.33 1.72; O -2.10 -1.29 1.48; O 0.67 -1.05 2.60; O 2.68 -0.10 1.13; Ga -0.90 0.35 -2.81; O 1.05 2.09 1.84; Ga 1.98 1.37 -1.86; O 2.49 -0.43 -1.74; O 0.57 -3.14 0.25; O -2.98 1.21 -0.62; Ga -3.11 0.26 1.03", "H's_wavenumbers_cm⁻¹": [1901, 698, 651], "formation_energy_eV": {"r²SCAN": 2.57, "HSE06": 2.54, "DD-PBE0": 2.95, "HISS": 3.05, "HSE06, relaxed": 2.58}, "of_which_the_images'_correction_in_r²SCAN_eV": 0.08, "to_add_for_a_free_energy_eV": {"note": "Those two gases can't be in equilibrium together. In H₂, water sets a far lower potential for O, which wasn't calculated."}}, {"charge": "0", "starting_structures": "11, of which 10 gave electrons to the conduction band", "hydrogen_is": "H on metal", "hydrogen": [{"nearest_O_Å": 2.475, "its_metals": "Ga at 1.55 Å (3 O), Zn at 2.19 Å (4 O)", "Bader_charge_e": -0.41}], "trapped_electrons": {"of_the_highest_filled_level": "Ga with 3 O has 32% (and gains 0.53 e)"}, "from_the_chosen_site_Å": 0.43, "film's_change": {"furthest_move": "O by 1.66 Å", "move_over_0.5_Å": "5 O, 1 Ga, 1 Zn and 1 In", "bonds_broken": "1 In–O and 3 Ga–O", "bonds_made": "1 In–O, 2 Ga–O and 3 Zn–O"}, "trapped_electrons'_Kohn–Sham_level_eV": {"r²SCAN": 0.15, "HSE06": -0.26, "DD-PBE0": -1.08, "HISS": -0.76, "HSE06, relaxed": -0.4}, "formation_energy_eV": {"r²SCAN": 4.67, "HSE06": 4.57, "DD-PBE0": 4.62, "HISS": 4.94, "HSE06, relaxed": 4.58}}, {"charge": "−1", "starting_structures": "117, of which 76 gave electrons to the conduction band, 1 went to another place or bonding, 1 were passed over, as undoing such a form left the glass itself lower and 2 trapped their charge elsewhere in the film", "hydrogen_is": "H on metal", "hydrogen": [{"nearest_O_Å": 2.774, "its_metals": "Ga at 1.61 Å (3 O), Zn at 1.82 Å (3 O)"}], "trapped_electrons": {"of_the_highest_filled_level": "Zn with 2 O has 21% (and gains 0.56 e), Ga with 3 O has 19% (and gains 0.67 e)", "closest_of_those_metals": "Zn–Ga at 2.32 Å, against 2.97 in the perfect film"}, "from_the_chosen_site_Å": 0.39, "film's_change": {"furthest_move": "O by 1.15 Å", "move_over_0.5_Å": "2 O, 1 Zn, 2 Ga and 1 In", "bonds_broken": "3 Ga–O and 1 Zn–O", "bonds_made": "1 In–O, 1 Ga–O and 1 Zn–O"}, "H's_wavenumbers_cm⁻¹": [1729, 991, 630], "trapped_electrons'_Kohn–Sham_level_eV": {"r²SCAN": -0.37, "HSE06": -1.03, "DD-PBE0": -1.89, "HISS": -1.62, "HSE06, relaxed": -1.08}, "formation_energy_eV": {"r²SCAN": 4.86, "HSE06": 4.56, "DD-PBE0": 4.2, "HISS": 4.51, "HSE06, relaxed": 4.52}, "of_which_the_images'_correction_in_r²SCAN_eV": 0.1, "to_add_for_a_free_energy_eV": {"note": "Those two gases can't be in equilibrium together. In H₂, water sets a far lower potential for O, which wasn't calculated."}}], "level_(+1/−1)_from_the_conduction_edge_eV": {"r²SCAN": 1.14, "HSE06": 1.01, "DD-PBE0": 0.63, "HISS": 0.73, "HSE06, relaxed": 0.97}, "stable_charge_at_the_conduction_edge,_before_any_hop": {"r²SCAN": "+1", "HSE06": "+1", "DD-PBE0": "+1", "HISS": "+1", "HSE06, relaxed": "+1"}, "those_methods_agree_on_it": true, "formation_energy_of_this_site's_vacancy_with_no_H,_before_any_settling_elsewhere,_by_charge_eV": {"+2": {"r²SCAN": 3.11, "HSE06": 3.26, "DD-PBE0": 4.1, "HISS": 4.25, "HSE06, relaxed": 3.3}, "0": {"HSE06, relaxed": 3.0}}, "energy_of_filling_it_from_H₂,_for_each_H,_with_electrons_at_the_conduction_edge_eV": {"from charge 0 to +1": {"DD-PBE0": -0.09}, "from charge +2 to +1": {"r²SCAN": -0.54, "HSE06": -0.73, "DD-PBE0": -1.15, "HISS": -1.2, "HSE06, relaxed": -0.73}}, "notes": ["At charge +1, the film doesn't go back once the defect is undone, but in r²SCAN stays 0.09 eV over where it began.", "At charge 0, in r²SCAN, HSE06 and relaxed HSE06, the highest filled level lies over the conduction edge or within 0.6 eV of it, so in a larger cell the band may take its electrons.", "At charge −1, a start whose charge was trapped further off, and so doesn't count as this defect's, lay 0.9 eV lower in the search."], "note_on_the_runs": "A run of rough relaxations has up to four, with the time of all and the steps of the longest.", "run_times": ["rough r²SCAN relaxations of a search, in our DFT code, 21 runs (168 atoms): 59 to 577 s each on 8 vCPUs (AMD EPYC, Intel Xeon).", "relaxations with a learned potential, and not DFT, 2 runs (168 atoms): 5 to 13 s each on one shared H100.", "rough r²SCAN relaxations of a search, in our DFT code, 68 runs (168 atoms): 109 to 4,098 s each on 4 vCPUs (AMD EPYC, AMD EPYC 9755, Intel Xeon).", "r²SCAN relaxation and single point, in our DFT code, 6 runs (168 atoms): 163 to 450 s each on 8 vCPUs (AMD EPYC, AMD EPYC 9755).", "single points in HSE06, DD-PBE0, HISS, with the search for lower states, in our DFT code, 3 runs (168 atoms): 45 to 126 s each on one H100.", "HSE06 relaxation and single point, in our DFT code, 3 runs (168 atoms): 23 to 69 s each on one H100.", "single points in HSE06, DD-PBE0, HISS, with the search for lower states, in our DFT code, 2 runs (168 atoms): 39 to 66 s each on one H200.", "HSE06 relaxation and single point, in our DFT code, 2 runs (168 atoms): 23 to 27 s each on one H200.", "r²SCAN force constants by finite differences, in our DFT code, 3 runs (168 atoms): 177 to 437 s each on 8 vCPUs (AMD EPYC, AMD EPYC 9755).", "the molecule O₂ in each method, in our DFT code (2 atoms): 256 s on 8 vCPUs (AMD EPYC).", "the molecule H₂ in each method, in our DFT code (2 atoms): 149 s on 8 vCPUs (AMD EPYC).", "single points in r²SCAN, HSE06, DD-PBE0, HISS, with the search for lower states, in our DFT code (168 atoms): 127 s on one H200.", "single points in HSE06, with the search for lower states, in our DFT code (168 atoms): 34 s on one H200."]}